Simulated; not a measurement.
{"material": "amorphous SiO₂/largely crystalline HfO₂ with an oxide layer of 50% Mg and 50% Th", "family": "dipole layers between amorphous silica and largely crystalline hafnia", "design": {"dopant": "Th", "codopant": "Mg", "share": 50}, "added_cations_1e14_per_cm2": {"Mg": 3.63, "Th": 3.63}, "method": "Learned potentials made this structure. NEP89 quenched the two films, and PET-MAD relaxed them, and then, with every mass set to 25 u, melted the middle of the stack at 5000 K, held it at 3200 K for 4.5 ps, cooled it to 1400 K in 9 ps and then to 100 K, and relaxed it. r²SCAN at 500 eV (PAW, Γ point, dipole correction) then relaxed it for up to 12 steps, towards 0.12 eV/Å. Atoms tagged 0 stayed where the potentials put them, and those tagged 2 moved as one body. The undoped stacks' and crystalline oxides' values were calculated beforehand in the DFT code, with the same PAW files. A threshold shift is the vacuum step of a blank, which is the same stack with a layer of HfO₂, less this stack's.", "check_against_measurements": "This method missed its check: for six elements, differences between mean shifts were 0.32 V off, where 0.25 was allowed and predicting no change gives 0.44. That supports a large change's direction, and not its size. The other quantities are unchecked. No measured shift was compared for Th.", "limits": "There is no silicon channel, gate metal or fixed charge, and the layer was put at the interface by hand. The potentials have no explicit long-range electrostatics. PET-MAD's energies favour large dipoles more than r²SCAN's do, so it probably exaggerates differences between layers. The slab's free faces can set its gap. The melt's height is fixed by an assumed volume for each oxide, which the added thickness mostly repeats.", "note": "This is one small glass. Its step scatters from glass to glass by 0.6 to 1.2 V, depending on the layer, so only the mean of many is a prediction. A state's shares are as the DFT code divides it among the atoms, and another division would give other shares.", "zero_of_the_shifts": "The blank only adds HfO₂ to HfO₂, which should shift nothing, yet its vacuum step lies 0.26 ± 0.05 V from that of the stack with no layer, for an unknown cause. So the zero of these shifts is unsure by about that much, and those from the blank were mostly more negative than the measured ones.", "threshold_shift_of_all_cells_V": {"mean": -0.279, "standard_error": 0.066, "cells": 128, "mean_from_the_stack_with_no_layer": -0.014}, "r2SCAN": {"vacuum_step_hafnia_less_silica_eV": -0.949, "slab_gap_eV": 4.354, "highest_filled_state_shares": {"O": 0.94, "Si": 0.0, "Hf": 0.05, "Th": 0.0, "Mg": 0.0}, "lowest_empty_state_shares": {"O": 0.43, "Si": 0.0, "Hf": 0.55, "Th": 0.02, "Mg": 0.0}, "threshold_shift_V": -0.726, "largest_force_left_eV_per_angstrom": 0.084, "dopants": {"Mg": {"effective_coordination_number": 4.39, "oxygen_bond_angstrom": 2.018, "share_of_its_oxygens_on_Si": 0.53, "share_of_its_oxygens_on_Hf": 0.58}, "Th": {"effective_coordination_number": 5.25, "oxygen_bond_angstrom": 2.306, "share_of_its_oxygens_on_Si": 0.6, "share_of_its_oxygens_on_Hf": 0.55}}, "Si_O_Si_bridges": 39, "oxygens_on_one_Si": 18, "O_O_bonds": 0}, "structure_from_the_learned_potentials": {"cell_angstrom": [10.5, 10.5, 29.0], "elements": "O O O Si O O O Si Si Si O O O O Si O O O O O O O O O O Si Si O O O Si Si O Si O O Si O O O Si Si Si O Si O O Si O O O O O O O O Si O Si O O Si Si O Si O Si Si O Si O O O Hf O O Hf O O Hf O O O Hf O O Hf Hf Hf O O Hf Hf O O O Hf Hf O O O O O O O Hf O Hf Hf Hf O O O O O O O Hf O O Hf O O Hf O Hf O O O Hf Hf O Hf O O O O O O O O Hf Hf O O O O Th Mg O O Mg O O Th Th O Mg O O Th Mg O O", "tags": "10011101101011011000001010011010111000100000101001110010001011000011011122122111111212222111221121222212211112121222111122112111111121211222212111111111111111111111", "positions_angstrom": [[7.044, 8.516, 12.417], [8.244, 7.063, 5.234], [1.873, 1.411, 7.053], [2.0, 2.859, 11.361], [0.615, 6.913, 15.646], [2.4, 6.411, 10.244], [1.326, 9.439, 7.322], [6.377, 5.478, 10.704], [9.843, 2.639, 9.706], [7.905, 9.722, 8.529], [8.227, 0.323, 12.517], [9.821, 8.393, 6.512], [7.366, 5.763, 9.451], [2.429, 0.573, 14.199], [4.308, 3.884, 6.442], [3.584, 2.909, 14.624], [6.099, 1.267, 10.956], [9.495, 9.501, 8.859], [7.973, 9.884, 5.319], [5.726, 4.216, 5.719], [7.394, 2.097, 5.586], [3.8, 10.243, 7.547], [4.922, 1.053, 13.623], [7.485, 3.846, 7.636], [5.389, 4.201, 10.351], [7.238, 3.66, 6.023], [0.405, 1.994, 6.802], [0.702, 2.324, 10.544], [7.361, 2.688, 12.868], [1.698, 5.361, 7.789], [4.188, 6.885, 16.415], [2.68, 9.256, 8.17], [2.864, 3.766, 10.334], [7.704, 9.567, 13.442], [8.641, 1.927, 10.53], [7.784, 0.582, 7.648], [1.443, 4.853, 6.258], [3.001, 4.612, 5.748], [9.087, 8.969, 14.12], [8.394, 4.509, 5.244], [8.338, 4.94, 8.493], [3.43, 1.327, 7.443], [1.965, 6.646, 8.728], [0.536, 7.417, 8.785], [6.157, 8.538, 11.05], [4.382, 4.26, 8.046], [9.405, 4.194, 9.495], [0.031, 8.687, 7.915], [7.431, 8.528, 7.491], [2.662, 9.644, 9.751], [4.728, 9.232, 11.337], [6.841, 10.074, 14.711], [0.649, 3.451, 6.166], [0.347, 5.81, 5.455], [6.994, 9.327, 9.849], [4.195, 2.248, 6.355], [9.213, 5.822, 5.77], [9.158, 5.789, 7.397], [7.482, 1.563, 11.64], [9.852, 1.128, 5.922], [3.302, 7.672, 17.565], [3.442, 1.662, 13.554], [8.248, 0.815, 6.095], [3.086, 7.684, 8.11], [8.273, 8.459, 6.075], [10.147, 2.132, 8.198], [1.914, 6.938, 14.594], [4.177, 3.541, 9.457], [3.798, 1.894, 8.915], [7.675, 4.253, 13.349], [2.364, 8.452, 14.263], [5.686, 6.959, 10.835], [9.096, 1.144, 21.49], [5.173, 9.981, 22.191], [8.45, 9.524, 17.264], [3.899, 2.838, 23.389], [5.372, 6.301, 21.878], [0.954, 4.116, 15.754], [9.46, 7.951, 20.903], [1.974, 4.477, 19.774], [6.164, 8.128, 18.327], [3.148, 6.164, 15.373], [1.008, 2.622, 20.154], [2.792, 7.864, 23.135], [7.94, 9.889, 19.747], [1.004, 4.514, 21.696], [5.266, 2.768, 21.848], [7.726, 1.101, 23.026], [0.335, 6.51, 21.678], [0.924, 9.233, 11.868], [8.874, 3.922, 21.096], [6.303, 0.786, 19.264], [2.552, 4.517, 22.998], [3.353, 9.818, 23.584], [3.038, 3.038, 18.7], [7.127, 7.098, 20.776], [10.434, 2.712, 21.955], [1.687, 1.27, 18.798], [5.972, 8.249, 22.68], [6.821, 6.089, 23.376], [3.758, 4.421, 21.353], [6.287, 4.487, 21.471], [9.632, 7.207, 17.901], [8.686, 9.622, 22.989], [1.098, 8.459, 22.226], [0.318, 5.567, 17.259], [4.906, 3.344, 16.923], [6.531, 9.048, 16.467], [8.712, 3.726, 19.041], [7.947, 7.723, 22.55], [10.429, 1.945, 17.713], [9.095, 2.771, 23.508], [2.871, 10.072, 18.533], [1.421, 2.847, 23.56], [1.523, 6.272, 23.439], [1.076, 0.855, 22.02], [0.274, 10.416, 19.536], [8.049, 8.021, 19.204], [7.169, 5.159, 12.078], [9.172, 4.478, 13.835], [10.184, 9.951, 21.427], [3.826, 7.891, 21.477], [5.216, 9.712, 20.102], [9.8, 2.738, 15.964], [6.11, 0.158, 23.766], [5.198, 4.401, 18.69], [5.254, 5.837, 16.955], [1.599, 3.406, 12.755], [7.123, 4.783, 18.527], [4.211, 8.129, 19.36], [2.872, 3.431, 16.539], [4.732, 6.171, 19.689], [7.858, 4.415, 22.874], [9.086, 4.5, 16.929], [6.389, 1.04, 21.462], [1.755, 6.445, 20.25], [5.48, 2.625, 19.681], [6.62, 2.854, 23.356], [9.251, 6.147, 22.886], [3.776, 1.042, 21.512], [3.977, 6.129, 23.397], [9.543, 8.299, 16.101], [2.652, 1.237, 23.159], [0.564, 9.693, 15.929], [10.492, 4.771, 19.095], [4.812, 8.24, 15.715], [1.539, 6.264, 13.209], [0.321, 10.464, 13.533], [4.32, 0.522, 10.588], [2.237, 5.114, 17.754], [7.988, 2.033, 16.088], [7.191, 5.478, 16.336], [6.732, 4.376, 14.687], [7.693, 7.393, 15.924], [2.653, 8.079, 11.631], [2.807, 9.836, 16.266], [7.976, 1.897, 18.917], [0.56, 4.604, 13.688], [3.086, 1.653, 11.872], [10.241, 1.829, 14.317], [6.048, 2.125, 15.235], [9.226, 0.456, 18.44], [5.783, 0.307, 17.306], [2.321, 1.526, 16.782]]}, "structure_after_r2SCAN": {"cell_angstrom": [10.5, 10.5, 29.0], "elements": "O O O Si O O O Si Si Si O O O O Si O O O O O O O O O O Si Si O O O Si Si O Si O O Si O O O Si Si Si O Si O O Si O O O O O O O O Si O Si O O Si Si O Si O Si Si O Si O O O Hf O O Hf O O Hf O O O Hf O O Hf Hf Hf O O Hf Hf O O O Hf Hf O O O O O O O Hf O Hf Hf Hf O O O O O O O Hf O O Hf O O Hf O Hf O O O Hf Hf O Hf O O O O O O O O Hf Hf O O O O Th Mg O O Mg O O Th Th O Mg O O Th Mg O O", "tags": "10011101101011011000001010011010111000100000101001110010001011000011011122122111111212222111221121222212211112121222111122112111111121211222212111111111111111111111", "positions_angstrom": [[6.87, 8.546, 12.317], [8.244, 7.063, 5.234], [1.873, 1.411, 7.053], [1.851, 3.018, 11.221], [0.258, 7.225, 15.457], [2.381, 6.438, 10.25], [1.326, 9.439, 7.322], [6.24, 5.566, 10.604], [9.738, 2.648, 9.67], [7.905, 9.722, 8.529], [7.977, 0.434, 12.317], [9.821, 8.393, 6.512], [7.294, 5.744, 9.39], [2.107, 0.784, 13.964], [4.308, 3.884, 6.442], [3.282, 3.102, 14.493], [5.878, 1.424, 10.799], [9.495, 9.501, 8.859], [7.973, 9.884, 5.319], [5.726, 4.216, 5.719], [7.394, 2.097, 5.586], [3.8, 10.243, 7.547], [4.64, 1.211, 13.588], [7.485, 3.846, 7.636], [5.215, 4.289, 10.391], [7.238, 3.66, 6.023], [0.405, 1.994, 6.802], [0.506, 2.306, 10.632], [7.152, 2.839, 12.677], [1.698, 5.361, 7.789], [3.82, 7.171, 16.134], [2.68, 9.256, 8.17], [2.647, 3.784, 10.047], [7.464, 9.693, 13.269], [8.443, 1.995, 10.374], [7.784, 0.582, 7.648], [1.443, 4.853, 6.258], [3.001, 4.612, 5.748], [8.867, 9.154, 13.914], [8.394, 4.509, 5.244], [8.338, 4.94, 8.493], [3.43, 1.327, 7.443], [1.965, 6.646, 8.728], [0.536, 7.417, 8.785], [6.012, 8.597, 10.939], [4.382, 4.26, 8.046], [9.411, 4.232, 9.497], [0.031, 8.687, 7.915], [7.431, 8.528, 7.491], [2.589, 9.718, 9.714], [4.608, 9.311, 11.261], [6.572, 10.259, 14.468], [0.649, 3.451, 6.166], [0.347, 5.81, 5.455], [6.931, 9.398, 9.809], [4.195, 2.248, 6.355], [9.213, 5.822, 5.77], [9.158, 5.789, 7.397], [7.26, 1.7, 11.482], [9.852, 1.128, 5.922], [2.911, 7.974, 17.242], [3.185, 1.86, 13.434], [8.248, 0.815, 6.095], [3.086, 7.684, 8.11], [8.273, 8.459, 6.075], [10.147, 2.132, 8.198], [1.525, 7.189, 14.403], [4.106, 3.543, 9.435], [3.798, 1.894, 8.915], [7.432, 4.372, 13.228], [2.005, 8.689, 14.068], [5.558, 7.044, 10.637], [8.599, 1.534, 21.184], [4.676, 10.371, 21.885], [8.03, 9.804, 17.046], [3.402, 3.228, 23.082], [4.875, 6.691, 21.572], [0.645, 4.413, 15.518], [8.97, 8.345, 20.605], [1.557, 4.834, 19.518], [5.713, 8.487, 18.059], [2.794, 6.402, 15.109], [0.478, 2.991, 19.857], [2.295, 8.254, 22.829], [7.452, 10.277, 19.477], [0.507, 4.904, 21.389], [4.769, 3.158, 21.542], [7.229, 1.491, 22.72], [-0.162, 6.9, 21.372], [0.745, 9.44, 11.646], [8.381, 4.289, 20.776], [5.842, 1.153, 18.984], [2.055, 4.907, 22.692], [2.856, 10.208, 23.277], [2.52, 3.294, 18.465], [6.644, 7.479, 20.483], [9.937, 3.102, 21.649], [1.213, 1.601, 18.548], [5.475, 8.639, 22.374], [6.324, 6.479, 23.07], [3.262, 4.811, 21.047], [5.79, 4.877, 21.165], [9.231, 7.504, 17.663], [8.189, 10.012, 22.683], [0.601, 8.849, 21.919], [-0.071, 5.856, 17.006], [4.527, 3.677, 16.764], [6.143, 9.282, 16.196], [8.384, 4.015, 18.713], [7.45, 8.113, 22.244], [9.995, 2.363, 17.452], [8.598, 3.161, 23.202], [2.412, 10.302, 18.332], [0.924, 3.237, 23.254], [1.026, 6.662, 23.133], [0.579, 1.245, 21.714], [-0.24, 10.768, 19.23], [7.603, 8.406, 18.926], [7.04, 5.346, 11.989], [8.926, 4.538, 13.785], [9.687, 10.341, 21.121], [3.329, 8.281, 21.171], [4.74, 10.093, 19.804], [9.454, 3.051, 15.57], [5.613, 0.548, 23.46], [4.901, 4.837, 18.462], [4.92, 6.165, 16.689], [1.558, 3.807, 12.514], [6.813, 5.155, 18.269], [3.682, 8.548, 19.079], [2.502, 3.708, 16.369], [4.274, 6.561, 19.407], [7.361, 4.805, 22.568], [8.715, 4.776, 16.637], [5.892, 1.43, 21.156], [1.296, 6.829, 19.974], [5.019, 3.008, 19.4], [6.123, 3.244, 23.05], [8.754, 6.537, 22.58], [3.279, 1.432, 21.206], [3.48, 6.519, 23.091], [9.215, 8.63, 15.928], [2.155, 1.627, 22.853], [0.205, 10.016, 15.73], [10.079, 5.153, 18.842], [4.444, 8.501, 15.398], [1.123, 6.525, 13.022], [0.014, 10.698, 13.221], [4.156, 0.582, 10.54], [1.862, 5.44, 17.524], [7.764, 2.101, 15.724], [6.872, 5.792, 16.09], [6.454, 4.542, 14.524], [7.336, 7.694, 15.676], [2.439, 8.208, 11.56], [2.445, 10.133, 16.034], [7.482, 2.256, 18.535], [0.313, 4.779, 13.458], [2.928, 1.841, 11.752], [10.131, 2.139, 13.99], [5.703, 2.35, 15.192], [8.756, 0.841, 18.072], [5.338, 0.635, 16.979], [1.914, 1.791, 16.563]]}, "run_times": ["melt and quench of 2 cells with the learned potential PET-MAD, 64 runs (164 atoms): 2,047 to 6,307 s each on 4 vCPUs (AMD EPYC, Intel Xeon).", "r²SCAN relaxation, 128 runs (164 atoms): 174 to 1,179 s each on 16 vCPUs (AMD EPYC, Intel Xeon).", "HSE06 single point, 4 runs (164 atoms): 700 to 747 s each on 16 vCPUs (AMD EPYC)."]}